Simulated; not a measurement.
{"formula": "CaMgCoF6", "space_group": "P-31c", "property": "infrared spectrum", "method": {"name": "r²SCAN+U (U = 2.3 eV on Co), from the harmonic vibrations at Γ and the Born charges, with those charges from Berry phases, and with the electronic permittivity in HSE06", "program": "dft", "known_error": "In our tests of r²SCAN on 200 measured infrared and Raman lines of 41 crystals, half of the frequencies were within 1.6% and nine in ten within 7%, soft ones worst, but no intensity was compared with a measurement; none of those tests was on a magnet."}, "notes": ["In our tests HSE06's electronic permittivity was 5% below the measured one in MnO, and 7 to 25% below PBEsol+U's in four oxides.", "By symmetry, the optical modes are 3A1g + 8Eg, seen in Raman spectra alone; 5A2u + 9Eu, seen in infrared spectra alone; and 4A1u + 5A2g, seen in neither.", "Only a few kinds of bond are examined in naming a mode's motion, so it may also stretch others.", "The lines are at their harmonic, transverse frequencies. Stability away from Γ wasn't calculated. Intensities are areas, averaged over directions and for a mole of the formula as it's written. A relative one has the largest as 100, and is null where symmetry forbids the line. Brackets give the direction of the field that is absorbed. Only the main shares of the kinetic energy are given.", "The remaining notes are on the crystal's structure and ground state.", "In our tests on five chlorides and bromides, the gap in r²SCAN with a U was up to 1.5 eV too narrow. We have tested no fluoride, whose gap may be several eV too narrow.", "r²SCAN+U can choose the wrong magnetic order, or give one to a crystal that really has none."], "caution": "The crystal's structure or ground state is in some doubt; see the notes after the results.", "structure": {"cell": {"a": 5.242, "c": 9.667}, "sites": [["Ca", "2b", 0, 0, 0], ["Mg", "2c", "1/3", "2/3", 0.25], ["Co", "2d", "2/3", "1/3", 0.25], ["F", "12i", 0.0085, 0.3553, 0.1389]], "relaxed_in": "r²SCAN+U (U = 2.3 eV on Co)", "starting_structure": "a calculated one from the Alexandria database"}, "values": {"infrared_active_lines": 14, "strongest_line_cm-1": 389, "its_intensity_km_per_mol": 925, "total_intensity_km_per_mol": 2269, "highest_polar_longitudinal_frequency_cm-1": 559, "lines": [{"frequency_cm-1": 100, "symmetry": "Eg", "relative_intensity": null, "raman_active": true, "kinetic_energy": "F 56%, Co 33%"}, {"frequency_cm-1": 112, "symmetry": "A2g", "relative_intensity": null, "raman_active": false, "kinetic_energy": "Co 55%, F 43%"}, {"frequency_cm-1": 123, "symmetry": "Eu (⊥ c)", "relative_intensity": 0, "raman_active": false, "kinetic_energy": "F 94%"}, {"frequency_cm-1": 128, "symmetry": "A2u (∥ c)", "relative_intensity": 11, "raman_active": false, "kinetic_energy": "F 72%, Ca 19%"}, {"frequency_cm-1": 152, "symmetry": "A2g", "relative_intensity": null, "raman_active": false, "kinetic_energy": "F 49%, Mg 30%, Co 21%"}, {"frequency_cm-1": 157, "symmetry": "Eg", "relative_intensity": null, "raman_active": true, "kinetic_energy": "F 97%"}, {"frequency_cm-1": 165, "symmetry": "A2u (∥ c)", "relative_intensity": 0, "raman_active": false, "kinetic_energy": "Co 44%, Mg 22%, F 22%"}, {"frequency_cm-1": 185, "symmetry": "Eu (⊥ c)", "relative_intensity": 0, "raman_active": false, "kinetic_energy": "Ca 75%, F 17%"}, {"frequency_cm-1": 197, "symmetry": "Eu (⊥ c)", "relative_intensity": 28, "raman_active": false, "kinetic_energy": "F 73%, Ca 27%"}, {"frequency_cm-1": 227, "symmetry": "A1u", "relative_intensity": null, "raman_active": false, "kinetic_energy": "F 86%"}, {"frequency_cm-1": 229, "symmetry": "Eg", "relative_intensity": null, "raman_active": true, "kinetic_energy": "F 81%, Co 17%"}, {"frequency_cm-1": 232, "symmetry": "Eu (⊥ c)", "relative_intensity": 1, "raman_active": false, "kinetic_energy": "Ca 43%, F 31%, Co 24%"}, {"frequency_cm-1": 242, "symmetry": "A1u", "relative_intensity": null, "raman_active": false, "kinetic_energy": "Ca 66%, F 34%"}, {"frequency_cm-1": 253, "symmetry": "A1g", "relative_intensity": null, "raman_active": true, "kinetic_energy": "F 100%"}, {"frequency_cm-1": 258, "symmetry": "A2g", "relative_intensity": null, "raman_active": false, "kinetic_energy": "F 76%, Mg 21%"}, {"frequency_cm-1": 286, "symmetry": "Eu (⊥ c)", "relative_intensity": 0, "raman_active": false, "kinetic_energy": "F 92%"}, {"frequency_cm-1": 293, "symmetry": "Eg", "relative_intensity": null, "raman_active": true, "kinetic_energy": "F 99%"}, {"frequency_cm-1": 308, "symmetry": "Eg", "relative_intensity": null, "raman_active": true, "kinetic_energy": "F 44%, Co 30%, Mg 26%"}, {"frequency_cm-1": 310, "symmetry": "A2u (∥ c)", "relative_intensity": 10, "raman_active": false, "kinetic_energy": "Ca 53%, F 31%"}, {"frequency_cm-1": 322, "symmetry": "Eu (⊥ c)", "relative_intensity": 13, "raman_active": false, "kinetic_energy": "F 36%, Co 32%, Mg 17%"}, {"frequency_cm-1": 328, "symmetry": "Eg", "relative_intensity": null, "raman_active": true, "kinetic_energy": "F 98%"}, {"frequency_cm-1": 340, "symmetry": "Eu (⊥ c)", "relative_intensity": 2, "raman_active": false, "kinetic_energy": "F 88%"}, {"frequency_cm-1": 356, "symmetry": "A2u (∥ c)", "relative_intensity": 14, "raman_active": false, "kinetic_energy": "F 83%, Co 17%", "motion": "stretches Co–F"}, {"frequency_cm-1": 365, "symmetry": "A2g", "relative_intensity": null, "raman_active": false, "kinetic_energy": "F 78%", "motion": "stretches Co–F and Mg–F"}, {"frequency_cm-1": 389, "symmetry": "Eu (⊥ c)", "relative_intensity": 100, "raman_active": false, "kinetic_energy": "F 65%, Mg 22%", "motion": "stretches Co–F"}, {"frequency_cm-1": 390, "symmetry": "Eg", "relative_intensity": null, "raman_active": true, "kinetic_energy": "F 72%", "motion": "stretches Co–F"}, {"frequency_cm-1": 395, "symmetry": "A1g", "relative_intensity": null, "raman_active": true, "kinetic_energy": "F 100%"}, {"frequency_cm-1": 403, "symmetry": "A1u", "relative_intensity": null, "raman_active": false, "kinetic_energy": "F 99%"}, {"frequency_cm-1": 418, "symmetry": "A2u (∥ c)", "relative_intensity": 40, "raman_active": false, "kinetic_energy": "Mg 53%, F 44%", "motion": "stretches Mg–F"}, {"frequency_cm-1": 452, "symmetry": "Eu (⊥ c)", "relative_intensity": 24, "raman_active": false, "kinetic_energy": "F 56%, Mg 40%", "motion": "stretches Mg–F"}, {"frequency_cm-1": 452, "symmetry": "Eg", "relative_intensity": null, "raman_active": true, "kinetic_energy": "F 53%, Mg 45%", "motion": "stretches Mg–F"}, {"frequency_cm-1": 461, "symmetry": "A1g", "relative_intensity": null, "raman_active": true, "kinetic_energy": "F 100%"}, {"frequency_cm-1": 489, "symmetry": "A1u", "relative_intensity": null, "raman_active": false, "kinetic_energy": "F 81%, Ca 19%"}, {"frequency_cm-1": 525, "symmetry": "A2g", "relative_intensity": null, "raman_active": false, "kinetic_energy": "F 54%, Mg 37%", "motion": "stretches Mg–F"}]}, "ground_state": {"method": "r²SCAN+U", "program": "dft", "energy_above_hull_meV_per_atom": 26, "magnetic_order": "ferromagnetic", "kind_of_order_is_decided_in_this_method": false}, "notes_on_the_results": {"notes": ["The Born charges, as means over directions and each element's atoms, are 2.40 for Ca, 1.99 for Mg, 2.09 for Co and −1.08 for F. A line's dipole needn't follow from the mean Born charges, since their principal values run from −1.43 to −0.73 for F.", "The remaining notes are on the crystal's structure and ground state.", "The magnetic order is undecided, since the lowest states are too close to rank with confidence."]}, "run_times": {"this_property": ["r²SCAN+U finite-difference Γ-point phonons with their ground state (18 atoms, 48 k-points, spin-polarised): 1.7 min on 16 vCPUs (AMD EPYC).", "r²SCAN+U single point with Berry-phase polarisation (18 atoms, 75 k-points, spin-polarised): 17 s on 4 vCPUs (AMD EPYC).", "r²SCAN+U single point with Berry-phase polarisation, 9 runs (18 atoms, 75 k-points, spin-polarised): 20 to 28 s each on 16 vCPUs (AMD EPYC), summing to 3.4 min.", "HSE06 single point (18 atoms, 12 k-points, spin-polarised): 44 s on 16 vCPUs (AMD EPYC).", "HSE06 DFPT permittivity and Born charges with their ground state (18 atoms, 12 k-points, further k-points of its own for the field's response, spin-polarised): 2.5 min on 16 vCPUs (AMD EPYC).", "Together these used 2.2 vCPU-hours."]}}